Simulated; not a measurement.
{"fragment": "CH2CHC", "formula": "C3H3", "face": "Al₃Ti(110)", "about": "Part of a network of reactions for the thermal atomic layer deposition of Al3Ti on itself. The slab was cut from the crystal at rev-vdW-DF2's lattice (a = 3.833, c = 8.610 Å), and is 8.1 Å thick, with its lowest 57% of atoms held and Al outermost. In rev-vdW-DF2 it had the lowest surface energy of 23 endings of 9 low-index faces that aren't polar, each in its smallest cell, at chemical potentials midway between those of the film's equilibria with its two neighbouring solids. In rev-vdW-DF2's tests of this slab with Cl, CO and an adatom, a finer k-mesh than the energies' moved an energy of adsorption by up to 0.03 eV (1.9%), a wider cell (where the site was the same) by 0.007 eV (0.5%), and more held layers by 0.07 eV (4.5%), where the percentages are of those energies' mean size.", "method": "Plane-wave PAW DFT. rev-vdW-DF2 made the structures and vibrations, from starts that learned potentials proposed, and r²SCAN+rVV10, optB88-vdW and RPBE are single points on those structures. optB88-vdW is close kin to rev-vdW-DF2, so their agreement shows little, and RPBE has no dispersion, so it binds large fragments too weakly. A star marks what is adsorbed. Each fragment is alone in its cell on a clean face, where a film that grows is crowded and rough. Energies are electronic, with no zero-point energy unless they say so. The slab is Al66Ti18, with its lowest 48 atoms held, in a cell of 1.40 nm² by 25 Å, with a dipole correction. Its k-mesh is 2×2 shifted for structures and 3×3 shifted for energies, which are extrapolated from a Gaussian smearing of 0.2 eV. Each energy had a search for lower electronic states. rev-vdW-DF2's also tested for a magnet, and the other methods have spin only where it found one. Free molecules and solids were relaxed in rev-vdW-DF2 too, in cells and meshes of their own, and each method has one cutoff for them and the slab. Atoms count as bonded within 1.22 times the sum of their covalent radii plus 0.1 Å, and hollows of different stacking aren't told apart. Wavenumbers are with the slab held still, so by the reduced mass the stretch of a bond to one of its atoms is too low, by up to about half where that atom is much the lighter.", "search": "The learned potential PET-MAD relaxed 112 starts, which were made by docking it at random sites. It then tried 64 changes to the lowest. Another learned potential relaxed 144 more starts. DFT relaxed 2 of the proposed structures.", "known_errors": ["Against 9 binding energies of H, O and small molecules on Ru, Rh and Ir, derived from measurements, the mean absolute error was 0.33 eV (29% of the mean size) in rev-vdW-DF2, 0.49 (43%) in r²SCAN+rVV10, 0.33 (29%) in optB88-vdW and 0.29 (25%) in RPBE. In rev-vdW-DF2, all of them were too strong. RPBE's error is mostly that of NH₃ and two alkanes, which it binds too weakly or not at all. In rev-vdW-DF2, 7 differences between them of over 0.2 eV (0.61 on average) were 25% off, and 100% had the right sign. So rev-vdW-DF2 missed our pass mark (0.2 eV and 25%, with differences under 50% off and 85% right in sign). Trends between faces are barely tested. No measured case had a halogen, a precursor or a large ligand, or was on Mo or a compound.", "A random 75 early fragments were searched again, about three times as hard and from another seed. In rev-vdW-DF2 that found a state over 0.1 eV lower (3% of a mean formation energy) in 6 of them, by at most 0.8 eV. The larger ones among them had had about 50 to 65 starts on PET-MAD, where later ones have 112."], "first_starts_that_became_something_else_on_PET-MAD": {"cyclo[CCH2CH]*": 6}, "formation_energy_eV": {"reaction": "3 CH4(g) → CH2CHC* + 4.5 H2(g)", "rev-vdW-DF2": 3.28, "r²SCAN+rVV10": 3.75, "optB88-vdW": 3.2, "RPBE": 4.29, "range": "1.09 eV, 30% of their mean size (0.55 eV without RPBE)", "signs": "agree"}, "in_rev-vdW-DF2": {"bonded": "C to 2 Al and 1 Ti; C to 1 Ti; C to 1 Al", "bonds_to_the_slab_Å": {"C1–Al(s)": [1.97, 1.99], "C1–Ti(s)": [2.2], "C2–Ti(s)": [2.65], "C4–Al(s)": [2.1]}, "own_bonds_Å": {"C1–C2": 1.4, "C2–H3": 1.1, "C2–C4": 1.47, "C4–H5": 1.1, "C4–H6": 1.1}, "bader_charge_e": -2.24, "bader_charges_e": {"C1": -1.61, "C2": -0.11, "H3": 0.0, "C4": -0.54, "H5": 0.01, "H6": 0.01}, "work_function_eV": {"clean": 4.3, "with_it": 4.18}, "d_band_centre_of_the_bonded_atoms_when_clean_eV": 1.23, "largest_move_of_a_slab_atom_Å": 0.2, "poses_and_their_eV_above_it_on_the_structures_mesh": [["C to 2 Al and 1 Ti; C to 1 Ti; C to 1 Al", 0.0], ["C to 3 Al and 1 Ti; C to 1 Al (×2)", 0.39]], "structure_Å": "C1 0.00 0.00 0.74; C2 0.04 -1.20 1.45; H3 1.01 -1.55 1.84; C4 -1.12 -2.01 1.86; H5 -2.05 -1.44 1.97; H6 -0.93 -2.64 2.74; Ti(s) 0.04 -1.04 -1.20; Al(s) 1.47 1.18 0.11; Al(s) -1.47 1.15 0.10; Al(s) -1.39 -3.25 0.18"}, "run_times": ["a search for a fragment's poses with the learned potential PET-MAD (90 atoms): 491 s on 16 vCPUs (AMD EPYC).", "relaxations with a learned potential, and not DFT (90 atoms): 30 s on one shared H100.", "rev-vdW-DF2 relaxation of a slab, 3 runs (84 to 90 atoms): 22 to 115 s each on 16 vCPUs (AMD EPYC, Intel Xeon).", "rev-vdW-DF2 single point on a slab, with a search for lower electronic states, 3 runs (84 to 90 atoms): 16 to 228 s each on 16 vCPUs (AMD EPYC).", "r²SCAN+rVV10 single point on a slab, with a search for lower electronic states, 2 runs (84 to 90 atoms): 87 to 337 s each on 16 vCPUs (AMD EPYC, Intel Xeon).", "optB88-vdW single point on a slab, with a search for lower electronic states, 2 runs (84 to 90 atoms): 23 to 29 s each on 16 vCPUs (AMD EPYC).", "RPBE single point on a slab, with a search for lower electronic states, 2 runs (84 to 90 atoms): 21 to 78 s each on 16 vCPUs (AMD EPYC, Intel Xeon).", "rev-vdW-DF2 force constants of an adsorbate by finite differences in the DFT code (90 atoms): 1,121 s on 16 vCPUs (Intel Xeon)."]}